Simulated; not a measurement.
{"formula": "Y2Pt3CuGe4", "space_group": "P-4m2", "property": "electric field gradients and quadrupole couplings", "method": {"name": "r²SCAN", "program": "dft", "known_error": "These runs use's own PAW data, which differ from the ground state's."}, "notes": ["The gradients are for atoms at rest. Vzz is the tensor's principal value of largest size. A coupling is the size of eQVzz/h, for the isotope's tabulated quadrupole moment Q (Stone, IAEA, INDC(NDS)-0833, 2021). A site's number counts its element's sites in the structure's order.", "Spin–orbit coupling is left out, which can move the gradients at and beside Pt. In our tests it moved some heavy elements' by next to nothing, and Bi's in Bi₂Se₃ by over half."], "caution": "Some of these results are doubtful; see the notes after them.", "values": {"sites": {"Y": {"Vzz_1e21_V_per_m2": 3.6, "asymmetry": 0.22}, "Pt1": {"Vzz_1e21_V_per_m2": -8.2, "asymmetry": 0.0, "Vzz_axis": "along c"}, "Pt2": {"Vzz_1e21_V_per_m2": -4.49, "asymmetry": 0.36, "Vzz_axis": "along c (towards a neighbouring Ge)"}, "Cu": {"Vzz_1e21_V_per_m2": 0.14, "asymmetry": 0.0, "isotope": "63Cu", "quadrupole_coupling_size_MHz": 0.744, "highest_NQR_line_MHz": 0.372}, "Ge1": {"Vzz_1e21_V_per_m2": -5.54, "asymmetry": 0.0, "isotope": "73Ge", "quadrupole_coupling_size_MHz": 26.3, "highest_NQR_line_MHz": 4.38}, "Ge2": {"Vzz_1e21_V_per_m2": -5.11, "asymmetry": 0.0, "isotope": "73Ge", "quadrupole_coupling_size_MHz": 24.2, "highest_NQR_line_MHz": 4.04}, "Ge3": {"Vzz_1e21_V_per_m2": -1.22, "asymmetry": 0.55, "isotope": "73Ge", "quadrupole_coupling_size_MHz": 5.79, "highest_NQR_line_MHz": 0.941}}}, "structure": {"cell": {"a": 4.178, "c": 10.374}, "sites": [["Y", "2g", 0, 0.5, 0.2399], ["Pt", "1a", 0, 0, 0], ["Pt", "2g", 0, 0.5, 0.6331], ["Cu", "1b", 0.5, 0.5, 0], ["Ge", "1c", 0.5, 0.5, 0.5], ["Ge", "1d", 0, 0, 0.5], ["Ge", "2g", 0, 0.5, 0.8677]], "relaxed_in": "r²SCAN", "starting_structure": "a calculated one from the Alexandria database"}, "ground_state": {"method": "r²SCAN", "program": "dft", "energy_above_hull_meV_per_atom": 1, "magnetic_order": "none"}, "notes_on_the_results": {"notes": ["At Pt1, a coarser mesh of k-points changes the gradient by 5%.", "At Pt2, a coarser mesh of k-points changes the gradient by 7%.", "By Löwdin's projections in the DFT code, Pt1's d orbitals hold 9.03 electrons, and dxy + dx²−y² − (dxz + dyz)/2 − dz² is +0.03, with z along the axis of Vzz; Pt2's d orbitals hold 8.97 electrons, and dxy + dx²−y² − (dxz + dyz)/2 − dz² is −0.01, with z along the axis of Vzz. These counts move charge from anions to cations, so they compare only between sites with like neighbours, and to about 0.03 electron. A positive imbalance makes Vzz more positive, but uneven p orbitals, which aren't counted, often outweigh it.", "The gradient at Pt1 and Pt2 is what is left of large parts that cancel.", "At Y, Cu, Ge1, Ge2 and Ge3, a coarser mesh of k-points may change the gradient by up to a quarter, or by 0.04 × 10²¹ V/m² where it is small.", "We haven't compared a gradient at Pt1 and Pt2 with measurement, so the known error doesn't cover it."]}, "run_times": {"this_property": ["r²SCAN single point with electric field gradients (10 atoms, 2,250 k-points): 3.7 min on 4 vCPUs (Intel Xeon).", "r²SCAN single point with electric field gradients on a coarser k-mesh as a check (10 atoms, 1,014 k-points): 46 s on 4 vCPUs (Intel Xeon).", "r²SCAN single point (10 atoms, 486 k-points): 44 s on 4 vCPUs (AMD EPYC).", "Together these used 21 vCPU-minutes."]}}